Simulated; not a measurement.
{"formula": "Ba2SrAlSi2", "space_group": "Ibam", "property": "a calculation that gave no result", "of": {"calculation": "magnetocrystalline anisotropy", "settings": {"functional": "r2SCAN", "self-consistent": false}}, "method": {"name": "magnetocrystalline anisotropy, for the crystal as relaxed in r²SCAN", "program": "dft"}, "caution": "The crystal's structure or ground state is in some doubt; see the notes after the results.", "structure": {"cell": {"a": 7.81, "b": 14.374, "c": 6.967}, "sites": [["Ba", "8j", 0.1825, 0.3181, 0], ["Sr", "4a", 0, 0, 0.25], ["Al", "4b", 0.5, 0, 0.25], ["Si", "8j", 0.1957, 0.5839, 0]], "relaxed_in": "r²SCAN", "starting_structure": "a calculated one from the Alexandria database"}, "ground_state": {"method": "r²SCAN", "program": "dft", "energy_above_hull_meV_per_atom": 101, "magnetic_order": "ferromagnetic", "kind_of_order_is_decided_in_this_method": false}, "notes_on_the_results": {"notes": ["The anisotropy is not settled, since the spins' response to spin–orbit coupling could not be solved.", "The remaining notes are on the crystal's structure and ground state.", "DFT often gives a metal weak moments that the real one lacks, so this one's may not be real."]}, "run_times": {"this_calculation": ["r²SCAN single point with force-theorem magnetic anisotropy, stopped by an error (12 atoms, 135 k-points, spin-polarised): 50 s on 16 vCPUs (AMD EPYC)."]}}